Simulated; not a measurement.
{"formula": "Hf4IrAg", "space_group": "P4/mmm", "property": "electric field gradients and quadrupole couplings", "method": {"name": "r²SCAN", "program": "dft", "known_error": "These runs use's own PAW data, which differ from the ground state's."}, "notes": ["The gradients are for atoms at rest. Vzz is the tensor's principal value of largest size. A coupling is the size of eQVzz/h, for the isotope's tabulated quadrupole moment Q (Stone, IAEA, INDC(NDS)-0833, 2021). A site's number counts its element's sites in the structure's order.", "Spin–orbit coupling is left out, which can move the gradients at and beside Hf and Ir. In our tests it moved some heavy elements' by next to nothing, and Bi's in Bi₂Se₃ by over half."], "caution": "Some of these results are doubtful; see the notes after them.", "structure": {"cell": {"a": 3.232, "c": 11.274}, "sites": [["Hf", "2g", 0, 0, 0.3277], ["Hf", "2h", 0.5, 0.5, 0.1479], ["Ir", "1a", 0, 0, 0], ["Ag", "1d", 0.5, 0.5, 0.5]], "relaxed_in": "r²SCAN", "starting_structure": "a calculated one, made by putting other elements into a structure from the Materials Project or the Crystallography Open Database and relaxing it with the learned potential PET-OMat"}, "values": {"sites": {"Hf1": {"Vzz_1e21_V_per_m2": 11.7, "asymmetry": 0.0, "isotope": "177Hf", "quadrupole_coupling_size_MHz": 955, "highest_NQR_line_MHz": 205}, "Hf2": {"Vzz_1e21_V_per_m2": null}, "Ir": {"Vzz_1e21_V_per_m2": -11.8, "asymmetry": 0.0, "Vzz_axis": "along c", "isotope": "191Ir", "quadrupole_coupling_size_MHz": 233, "highest_NQR_line_MHz": 117}, "Ag": {"Vzz_1e21_V_per_m2": -5.91, "asymmetry": 0.0}}}, "ground_state": {"method": "r²SCAN", "program": "dft", "energy_above_hull_meV_per_atom": 53, "magnetic_order": "none"}, "notes_on_the_results": {"notes": ["In 10²¹ V/m², Vzz comes out as +0.12 (asymmetry 0.00) at Hf2. That isn't given as a value, since it changes much with the k-points.", "By Löwdin's projections in the DFT code, Ir's d orbitals hold 8.01 electrons, and dxy + dx²−y² − (dxz + dyz)/2 − dz² is +0.10, with z along the axis of Vzz. These counts move charge from anions to cations, so they compare only between sites with like neighbours, and to about 0.03 electron. A positive imbalance makes Vzz more positive, but uneven p orbitals, which aren't counted, often outweigh it.", "The gradient at Ir is less sure than the known error says.", "At Hf1 and Ag, a coarser mesh of k-points may change the gradient by up to a quarter, or by 0.04 × 10²¹ V/m² where it is small."]}, "run_times": {"this_property": ["r²SCAN single point with electric field gradients (6 atoms, 3,240 k-points): 1.8 min on 4 vCPUs (Intel Xeon).", "r²SCAN single point with electric field gradients on a coarser k-mesh as a check (6 atoms, 1,568 k-points): 84 s on 4 vCPUs (Intel Xeon).", "r²SCAN single point (6 atoms, 726 k-points): 25 s on 4 vCPUs (AMD EPYC).", "Together these used 14 vCPU-minutes."]}}